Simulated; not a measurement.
{"formula": "BaMgO2", "space_group": "P4/nmm", "property": "point defect", "of": {"defect": "Yb on Ba's site"}, "method": {"name": "r²SCAN supercell at one k-point, searched from several starting structures in PBEsol, corrected for its size, and set against HSE06's band edges", "program": "VASP 6.6.1, with our DFT code for the band edges and the permittivity, and pydefect 0.10.1 for the correction", "known_error": "Levels of a 4f shell weren't checked against measurement, but in r²SCAN Eu's lay 1.1 and 2.9 eV nearer the valence band, in two crystals, than an empirical model of spectra puts them; formation energies were 0.5 eV off for Schottky and Frenkel pairs, nearly all in halides, and a like calculation of neutral oxygen vacancies was 0.8 eV off."}, "notes": ["Charges from +2 to −2 were calculated, in a supercell of 64 atoms whose images lie 11.1 Å apart. There, at one mean-value k-point, away from Γ, VASP relaxed 15 defect structures with PBEsol, and then, with r²SCAN, the best at each charge that the defect held. A relaxation stops, often at its first step in the second functional, once it is predicted to gain under 4 meV more in the first or 8 meV in the second, and that gain is counted. One that runs out of steps may have up to 50 meV left. The size correction (after Kumagai and Oba) uses a static permittivity of 19.3 to 19.4 by axis.", "An electron that might trap itself beside it wasn't sought. Only the nearest neighbours are listed, so longer bonds may be left out.", "The remaining notes are on the crystal's structure and ground state.", "The gap in r²SCAN is typically 20 to 30% too narrow, by our tests."], "caution": "Some of these results are doubtful; see the notes after them.", "values": {"stable_charges": null, "transition_levels": null, "formation_energy_with_fermi_level_at_valence_band_top_eV": null, "formation_energy_with_fermi_level_in_mid_gap_eV": null}, "structure": {"origin_choice": 2, "cell": {"a": 3.935, "c": 7.799}, "sites": [["Ba", "2c", 0.25, 0.25, 0.3227], ["Mg", "2c", 0.25, 0.25, 0.921], ["O", "2a", 0.75, 0.25, 0], ["O", "2c", 0.25, 0.25, 0.6609]], "relaxed_in": "r²SCAN", "starting_structure": "a calculated one from the Alexandria database"}, "ground_state": {"method": "r²SCAN", "program": "our DFT code", "energy_above_hull_meV_per_atom": 35, "magnetic_order": "none"}, "notes_on_the_results": {"notes": ["The band edges are HSE06's, by our DFT code, 4.2 eV apart. Aligned by the mean electrostatic potential, HSE06's valence-band top lies 0.80 eV below r²SCAN's, and its conduction-band bottom 0.25 eV above r²SCAN's, whose gap is 3.14 eV with the supercell's settings. Unless it is said below, a deep level stays put while those edges move, so its depth changes by that edge's shift.", "The defect's levels aren't settled, since at a charge of +2, +1, 0 and −2 a run didn't finish or didn't settle.", "The study goes on without counting those runs of the defect, so none of the numbers below is settled. That leaves no calculated state at a charge of +2, +1 and 0, though one there may be stable. It may lie far lower, so any formation energy below may be far too high, and any charge beyond those that were calculated is a guess. As the Fermi level rises through the gap, the defect's charge goes from 0 to −1, then −2. (0/−1) isn't settled: at a charge of 0, a state that holds its hole may be missing. (−1/−2) isn't settled: at a charge of −1, its hole might trap itself in so polar a crystal, and no distortion that would trap it was calculated. It isn't known whether the defect can turn positive.", "At a charge of −2, it has 5 O at 2.25 to 2.57 Å, where Ba had 9 O at 2.64 to 3.19 Å and 1 Mg at 3.13 Å (of which 1 Mg is now 3.47 Å away and 4 O are now 3.56 Å away), and lies 0.3 Å off the site.", "Formation energy, not settled: 6.08 eV with the Fermi level in mid-gap (10.02 eV or less at the valence-band top and 1.89 eV at the conduction-band bottom), under the conditions of growth that favour the defect most, with chemical potentials, counted from the elements at 0 K, of −1.24 eV for Yb and −0.41 eV for Ba, in equilibrium with solid BaO from the Materials Project and solid YbO from the Materials Project. These energies put the crystal 35 meV per atom above its competing phases of other formulas, so it is taken as level with them, which narrows the chemical potentials' range or fixes them.", "At a charge of +2, +1, 0 and −2 at least one starting structure didn't settle, or rearranged the whole cell, and is left out. Where Yb has a partly filled d or f shell, its levels are less sure, since r²SCAN misplaces such a shell. Spin–orbit coupling is left out, though it is strong in the f shell of Yb.", "These further numbers aren't settled. With a calculated band mass of 1.4 free-electron masses, a hydrogen-like model would bind the hole at a charge of −1 by roughly 0.2 eV."]}, "run_times": {"this_property": ["Our DFT code, r²SCAN single point (8 atoms, 64 k-points): 3 s on 4 vCPUs (AMD EPYC).", "Our DFT code, HSE06 single point with band energies (8 atoms, 75 k-points, bands at 3 k-points): 34 s on 16 vCPUs (Intel Xeon).", "Our DFT code, r²SCAN single point with band energies (8 atoms, 144 k-points, bands at 4 k-points): 4 s on 4 vCPUs (AMD EPYC).", "Our DFT code, r²SCAN DFPT Γ-point phonons, permittivity and Born charges with their ground state (8 atoms, 64 k-points, further k-points of its own for the field's response): 36 s on 4 vCPUs (AMD EPYC).", "pydefect, finite-size charge corrections, 6 runs: 2 to 3 s each on 4 vCPUs, summing to 14 s.", "Its runs, timed or not, include those on the perfect crystal, and any on an element, but not those behind its hull of competing phases."]}}